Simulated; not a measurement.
{"title": "A matched pair for the selective deposition of Al: AlHMe₂, with aniline as the inhibitor, on Cu(111) and on SiO₂", "precursor": "AlHMe₂ [hydridodimethylaluminium]", "inhibitor": "aniline", "co-reactant": "H₂ [hydrogen]", "series": ["Selective deposition: each precursor, after aniline, on two surfaces. The first is bare Cu(111), and the second is amorphous SiO₂ with 4.1 OH per nm²"], "method": "Plane-wave PAW DFT, on periodic slabs. Learned potentials quenched any glass and proposed the poses and paths, and r²SCAN+rVV10 refined the lowest, so it gives the structures, bond lengths and charges. The other functionals' energies are single points on those structures, with hybrids only where the slab has a gap. A lower pose or path may exist, and only a few sorts of first reaction were searched. On a layer those were up to three sorts at what is left of the surface, and one attack on the inhibitor.", "known_errors": "Such calculations failed our test of whether they predict a measured selectivity. A kinetic rule, which we fixed beforehand, turned their energies into a call of growth on one surface, on the other, or with no selectivity. It was right for 22 of 50 published cases (44%), where always saying “no selectivity” is right for 25. Of the 25 selective cases it got 6 and had 3 backwards, and it called 9 of the other 25 selective. Where all the functionals agreed it was right for 19 of 38. On 24 further cases it got 11, as does that same guess. This tests the slabs, the energies and that rule together, and says nothing of any one energy's accuracy. The simpler comparisons of rates that are given here weren't tested themselves, and neither they nor the methods' agreement should be read as a forecast of whether or where a film grows. Each surface is one small, ideal patch, which is taken to stay as it is. A rate is that of the most reactive site that was found, however scarce, so a face with few such sites can seem as reactive as one with many. Steps, grain boundaries, dirt, later reactions, the precursor's decomposition in the gas and the growth of nuclei are left out, so a ratio of first steps' rates isn't a film's selectivity. This method's transition states missed our check against measurements: r²SCAN+rVV10 put 18 of 19, mostly of small molecules on silicon and metals, lower against the gas than experiments do, and was off by 0.38 eV on average (76% of their mean size, or 3.7 decades in a rate at 250 °C), and rev-vdW-DF2 by 0.30 eV (59%). A second check judged r²SCAN+rVV10's mean errors by pass marks that we fixed beforehand. Its measurements are mostly of small molecules, and its desorptions mostly of weakly bound ones, near 200 K. The 55 free-energy barriers to desorption from metals were 22% off, mostly too high, which passes, but is no better than guessing one value for all (rev-vdW-DF2 was 30% off, mostly too low, and misses). Without Au and Ag r²SCAN+rVV10's error is 32%, which would miss. The 31 on bare oxides and graphite were 18% off, which passes (rev-vdW-DF2 was 29% off, and misses). The 20 prefactors of desorption were 1.5 decades off, mostly too high, which only just passes, but is no better than guessing one value for all. The 16 free-energy barriers to a first reaction on metals were 26% off, mostly too low, which misses (rev-vdW-DF2 was 26% off, mostly too low, and misses). The 14 free-energy barriers to a layer's decomposition on metals were 51% off, mostly too high, which misses, and is no better than guessing one value for all (rev-vdW-DF2 was 50% off, and misses). The worst was four times too high, in a perfect layer that left its fragments no free site, and 3 more layers gave no value. The 10 chances that a precursor reacts at a collision were 4.2 decades off, too high in 8, which misses, and is no better than guessing one value for all (rev-vdW-DF2 was 4.0 decades off, too high in 8, and misses). About half of those references are our estimates from the dose that saturates a face, whereas the calculation is for its best site. The 12 chances that H₂ or CH₄ reacts at a collision with a metal were 1.6 decades off, too high in 12, which passes (rev-vdW-DF2 was 1.0 decades off, too high in 10, and passes). The 43 full layers' densities were 27% off, which misses. On metals the outcome was right for 42 of 43 molecules that react on heating, and 18 of 27 that leave whole, which misses. Another 5 of its slowest cases hadn't ended. No rate was checked for a precursor of Mo, Ru or Hf, on a native oxide, or for any precursor on a layer. The SiO₂ slab isn't in its lowest form. The values here count from the slab as it was prepared, unless they say otherwise.", "definitions": "Energies are electronic ones, in eV, with no zero-point term. A binding energy, a top and a reaction energy count from the surface and the molecule apart, and are negative where they lie lower. A reaction's top is its highest saddle, or what stands in for one, and its products may lie higher still. Its barrier is that top above the whole molecule's bound state, as it's given. No barrier was searched between that state and the gas or a path's start, so the desorption barrier is taken as the binding's size. A reaction's values are those of the site where its path was followed, and its product may lie lower at another. A table of the fastest reaction's rates takes each method's own fastest at each temperature. But on a layer each reaction's way in from the gas was followed too, and gives the top where it's the harder step. A layer's loss counts from the intact layer, with any co-reactant apart. It's that of one of the better-held molecules, so a weaker one may go sooner, and the last ones later. A method that has no value for it is given r²SCAN+rVV10's in the fates. Those and the uptakes are a freshly dosed layer's, before any co-reactant. A star marks what is bound to the surface, and ·H a molecule or ligand that has taken up a hydrogen.", "rates": {"about": "Rates are by transition-state theory, from each named method's energies on r²SCAN+rVV10's structures, with a value for each temperature. The spread is the range of the methods' logarithms. rev-vdW-DF2 and optB88-vdW are close kin, so their agreement shows little. Gases are ideal, with their translation, rigid rotation, symmetry number and spin. Calculated vibrations are r²SCAN+rVV10's harmonic ones, of the whole molecule and of the surface's light atoms that it engages. A small imaginary one counts as real, and any under 50 cm⁻¹ is raised to that. Vibrations from the clean face are r²SCAN+rVV10's harmonic ones for the same sort of state without the inhibitor, so they leave out any entropy that crowding takes. Estimated vibrations come from a rule of ours, which turns a gas's rigid motions into soft vibrations and is fitted to calculated ones, so their prefactors are only typical ones. On 919 calculated states, most of them outside that fit, it misses the free energy's thermal part by 12% on average (about 13-fold in a rate at 280 °C), and by far more with bulky ligands, so it's shifted to match a like calculated state where there is one. Every site is taken to cover 0.2 nm², to match the calculated one, to ignore its neighbours and to trap each molecule that strikes it while it's empty. Desorption follows from that by detailed balance. “At once” marks a constant over kT/h, about 10¹³ s⁻¹, where this theory fails and no spread is given. A reaction's rate is how fast an unreacted site is converted for good, if that were its only reaction. A product can fall back until its by-product leaves, or until a further step uses it up, which is assumed to take a second. Only the time that a site spends unreacted is counted, so a rate can exceed that step's. A reaction with no barrier, whose product lies below the bound molecule, is taken straight from the gas, with no wait as that molecule, so its rate is an upper limit. A layer's group that leaves as a molecule counts as lost only once it's in the gas. An H atom that splits off an arriving molecule on a metal is assumed not to return. The rate includes the wait for a molecule, so it can't exceed the collisions, and methods that all reach that limit may still differ on the barrier. Tunnelling, other conformers and a weakly bound molecule's free gliding are left out, so the spread isn't the whole error. These are single steps on an ideal face, and not rates of growth.", "celsius": [150, 250, 350], "pressures_Pa": {"precursor": 10, "inhibitor": 100, "co-reactant": 100}}, "surfaces": {"Cu(111)": {"is": "bare Cu(111)", "work_function_eV": {"r²SCAN+rVV10": 4.93}}, "SiO₂": {"is": "amorphous SiO₂ with 4.1 OH per nm²", "note": "This is one patch of 1.5 nm² of one glass, whose sites differ from each other and from other patches'. It has strained small rings, and hollows about 5 Å deep.", "slab's_band_edges_from_the_vacuum_eV": {"r²SCAN+rVV10": {"highest_filled": -8.15, "lowest_empty": -1.93}, "HSE06-D3(BJ)": {"highest_filled": -9.09, "lowest_empty": -1.75}}}}, "precursor_on_the_clean_surfaces": {"Cu(111)": {"cell": "0.88 nm², 64 atoms before the gas, 4×4 k-points and 510 eV", "whole_molecule": {"held_by": "3 bonds between its Al and the face's Cu and 1 bond between its H and the face's Cu", "shortest_distances_Å": {"its Al to the face's Cu": 2.5, "its H to the face's Cu": 1.59}, "its_most_stretched_bond": "Al–H, by 15%", "bader_charge_of_the_bound_molecule_e": 0.22, "binding_energy_eV": {"r²SCAN+rVV10": -1.75, "rev-vdW-DF2": -1.38, "optB88-vdW": -1.37, "spread": "0.38 eV (22%)"}, "vibrations": "calculated", "desorption": {"log10_prefactor_per_second_at_250_C": 16.7, "log10_rate_constant_per_second": {"r²SCAN+rVV10": [-3.2, 0.7, 3.2], "rev-vdW-DF2": [1.2, 4.2, 6.2], "optB88-vdW": [1.3, 4.2, 6.2], "spread": [4.5, 3.5, 3.0]}}}, "fastest_reaction_by_r²SCAN+rVV10_at_250_C": {"equation": "AlHMe₂ → AlMe₂* + H*", "doubts": ["Some of these results are doubtful; see the notes after them."], "sort": "scission of its Al–H bond", "bader_charge_of_the_gas's_atoms_at_its_end_e": 0.32, "reaction_energy_eV": {"r²SCAN+rVV10": -1.87, "rev-vdW-DF2": -1.48, "optB88-vdW": -1.44, "spread": "0.43 eV (23%)"}, "vibrations": "calculated", "notes_on_the_results": {"doubts": ["No barrier was found on the path to its product, so its rate is an upper limit."]}}, "other_reactions": [{"equation": "AlHMe₂ → AlHMe* + Me*", "r²SCAN+rVV10": {"reaction_energy_eV": -1.53}, "notes_on_the_results": {"doubts": ["At 250 °C its product mostly falls back."]}}]}, "SiO₂": {"cell": "1.45 nm², 101 atoms before the gas, 1×1 k-points and 540 eV", "doubts": ["Some of these results are doubtful; see the notes after them."], "whole_molecule": {"held_by": "1 bond between its Al and the face's O and 2 dihydrogen bonds between its H and the face's H", "shortest_distances_Å": {"its Al to the face's O": 1.94, "its H to the face's H": 1.74}, "its_most_stretched_bond": "Al–H, by 4%", "bader_charge_of_the_bound_molecule_e": 0.09, "binding_energy_eV": {"r²SCAN+rVV10": -1.38, "rev-vdW-DF2": -1.2, "optB88-vdW": -1.3, "HSE06-D3(BJ)": -1.37, "ωB97M-V": -1.26, "spread": "0.18 eV (13%)"}, "vibrations": "calculated", "desorption": {"log10_prefactor_per_second_at_250_C": 18.2, "log10_rate_constant_per_second": {"r²SCAN+rVV10": [2.8, 5.7, 7.7], "rev-vdW-DF2": [4.9, 9.2], "optB88-vdW": [3.8, 6.5, 8.4], "HSE06-D3(BJ)": [3.0, 5.9, 7.9], "ωB97M-V": [4.2, 6.9, 8.7]}}}, "fastest_reaction_by_r²SCAN+rVV10_at_250_C": {"equation": "O–H* + AlHMe₂ → O–AlHMe* + CH₄", "sort": "exchange of its Me with the face's O–H", "lengths_at_its_top_Å": {"O–H, parting": 1.11, "Al–C, parting": 2.05, "H–C, forming": 1.56, "Al–O, forming": 1.82}, "reaction_energy_with_the_by_product_in_the_gas_eV": {"r²SCAN+rVV10": -2.87, "rev-vdW-DF2": -2.67, "optB88-vdW": -2.78, "HSE06-D3(BJ)": -2.78, "ωB97M-V": -2.77, "spread": "0.20 eV (7%)"}, "desorption_barrier_of_the_by_product_eV": "The products lie under 0.1 eV higher apart than where the path ended, which may be a strained state.", "vibrations": "calculated", "log10_prefactor_per_second_at_250_C": 12.4}, "other_reactions": [{"equation": "AlHMe₂ → AlC₂H₆* + H*", "r²SCAN+rVV10": {"reaction_energy_eV": -2.22}}, {"equation": "O–H* + AlHMe₂ → O–AlMe₂* + H₂", "notes_on_the_results": {"doubts": ["No path was found."]}}], "notes_on_the_results": {"doubts": ["No result was reached for exchange of its H with the face's O–H, which might be fast."]}}}, "inhibitor_on_the_clean_surfaces": {"Cu(111)": {"cell": "0.88 nm², 64 atoms before the gas, 4×4 k-points and 510 eV", "whole_molecule": {"held_by": "1 bond between its N and the face's Cu", "shortest_distances_Å": {"its N to the face's Cu": 2.21}, "bader_charge_of_the_bound_molecule_e": 0.06, "binding_energy_eV": {"r²SCAN+rVV10": -1.18, "rev-vdW-DF2": -0.86, "optB88-vdW": -0.96, "spread": "0.32 eV (27%)"}, "vibrations": "calculated", "desorption": {"log10_prefactor_per_second_at_250_C": 17.2, "log10_rate_constant_per_second": {"r²SCAN+rVV10": [4.3, 6.8, 8.4], "rev-vdW-DF2": [8.1, 9.8, 11.0], "optB88-vdW": [6.9, 8.9, 10.2], "spread": [3.8, 3.0, 2.6]}}}, "fastest_reaction_by_r²SCAN+rVV10_at_250_C": {"equation": "aniline → NHPh* + H*, by N–H scission", "doubts": ["Some of these results are doubtful; see the notes after them."], "sort": "scission of its N–H bond", "lengths_at_its_top_Å": {"N–H, parting": 1.62}, "bader_charge_of_the_gas's_atoms_at_its_end_e": -0.78, "reaction_energy_eV": {"r²SCAN+rVV10": -0.78, "rev-vdW-DF2": -0.26, "optB88-vdW": -0.29, "spread": "0.52 eV (67%)"}, "vibrations": "calculated", "log10_prefactor_per_second_at_250_C": 12.5, "notes_on_the_results": {"doubts": ["By r²SCAN+rVV10 at 250 °C its H could return within a second, so its rate holds only if that H is carried off.", "Its reaction energy is that of a lower form of the product, to which no way was calculated."]}}, "other_reactions": [{"equation": "aniline → C₆H₆N* + H*, by C–H scission", "r²SCAN+rVV10": {"reaction_energy_eV": -0.48}}]}, "SiO₂": {"cell": "1.45 nm², 101 atoms before the gas, 1×1 k-points and 540 eV", "whole_molecule": {"held_by": "1 hydrogen bond between its N and the face's H", "shortest_distances_Å": {"its N to the face's H": 1.73}, "bader_charge_of_the_bound_molecule_e": 0.11, "binding_energy_eV": {"r²SCAN+rVV10": -1.13, "rev-vdW-DF2": -1.03, "optB88-vdW": -1.3, "HSE06-D3(BJ)": -1.16, "ωB97M-V": -1.17, "spread": "0.27 eV (24%)"}, "vibrations": "calculated", "desorption": {"log10_prefactor_per_second_at_250_C": 17.4, "log10_rate_constant_per_second": {"r²SCAN+rVV10": [5.1, 9.0], "rev-vdW-DF2": [6.3, 8.5, 9.9], "optB88-vdW": [3.1, 5.8, 7.7], "HSE06-D3(BJ)": [4.7, 7.2, 8.8], "ωB97M-V": [4.7, 7.1, 8.7]}}}, "fastest_reaction_by_r²SCAN+rVV10_at_250_C": {"equation": "OH* + aniline → NHPh* + H₂O", "doubts": ["Some of these results are doubtful; see the notes after them."], "sort": "condensation of its N–H with the face's O–H group", "lengths_at_its_top_Å": {"N–H, parting": 1.34, "O–H, parting": 1.34, "Si–N, forming": 1.85, "H–O, forming": 1.18}, "desorption_barrier_of_the_by_product_eV": {"r²SCAN+rVV10": 0.5, "rev-vdW-DF2": 0.38, "optB88-vdW": 0.46, "HSE06-D3(BJ)": 0.39, "ωB97M-V": 0.47, "spread": "0.12 eV (24%)"}, "vibrations": "calculated", "log10_prefactor_per_second_at_250_C": 11.8, "notes_on_the_results": {"doubts": ["An approximate top stands in for its transition state, so its rate is rough.", "Its top is a saddle that a separate search of ours found, and wasn't converged again here."]}}, "other_reactions": [{"equation": "aniline → NHPh* + H*, by N–H scission, opening one of the face's Si–O bonds", "r²SCAN+rVV10": {"reaction_energy_eV": -0.46}, "notes_on_the_results": {"doubts": ["At 250 °C its product mostly falls back."]}}]}}, "inhibitor_layers": {"Cu(111)": {"form": "a layer of C₆H₆N from aniline, held by N–Cu bonds (aniline → C₆H₆N* + ½ H₂)", "height_Å": 6.4, "bonds_to_the_face": {"N–Cu": {"for_each_molecule": 2.0, "mean_Å": 2.04}}, "share_of_the_face_hidden_from_above": 1.0, "widest_opening_from_above_Å": 0.1, "widest_opening_with_one_missing_Å": 1.8, "energy_of_adding_the_first_eV": {"r²SCAN+rVV10": -0.46, "rev-vdW-DF2": -0.1, "optB88-vdW": -0.18, "spread": "0.36 eV (78%)"}, "notes_on_the_results": {"doubts": ["At 200 °C, with the inhibitor at 100 Pa and what it gives off at 0.1 Pa, this layer's free energy is about 1.2 eV a cell above that of the clean face, by r²SCAN+rVV10 and a lone molecule's thermal terms. So it would fill only with more of the inhibitor, or less of that gas."]}}, "SiO₂": {"form": "a layer of C₆H₆N from aniline, held by N–Si bonds, in place of some of the face's OH (aniline + OH* → C₆H₆N* + H₂O)", "molecules_in_the_cell": 5, "molecules_per_nm2": 3.4, "height_Å": 3.9, "bonds_to_the_face": {"N–Si": {"mean_Å": 1.7}}, "hydrogen_bonds": {"the face's O–H to its N": {"for_each_molecule": 0.2, "mean_Å": 1.78}, "its N–H to the face's O": {"for_each_molecule": 0.2, "mean_Å": 2.17}}, "share_of_the_face_hidden_from_above": 0.81, "widest_opening_from_above_Å": 3.2, "widest_opening_with_one_missing_Å": 4.3, "energy_of_adding_the_first_eV": {"r²SCAN+rVV10": 0.11, "rev-vdW-DF2": 0.12, "optB88-vdW": -0.07, "HSE06-D3(BJ)": -0.05, "ωB97M-V": 0.0, "spread": "0.19 eV (173%)"}, "notes_on_the_results": {"doubts": ["By r²SCAN+rVV10 this form wouldn't be taken up in 100 s at 100 Pa and then stay for a second, between 100 and 300 °C, so the layer may not form.", "At 200 °C, with the inhibitor at 100 Pa and what it gives off at 0.1 Pa, this layer's free energy is about 0.4 eV a cell above that of a layer of 1 molecule, by r²SCAN+rVV10 and a lone molecule's thermal terms. So it would fill only with more of the inhibitor, or less of that gas."]}}}, "precursor_on_a_full_layer": {"Cu(111)": {"note": "These take the layer as given, though r²SCAN+rVV10 doesn't show it to stay at 350 °C.", "cell": "1.48 nm², with 212 atoms in the slab and its layer, 2×2 k-points and a cutoff of 510 eV", "whole_molecule": {"held_by": "no bond or hydrogen bond, going by distances", "shortest_distances_Å": {"its Al to an inhibitor's C": 2.59}, "height_of_its_Al_above_the_undisturbed_layer's_highest_heavy_atom_Å": 2.3, "bader_charge_of_the_bound_molecule_e": 0.0, "binding_energy_eV": {"r²SCAN+rVV10": -0.43, "rev-vdW-DF2": -0.36, "optB88-vdW": -0.47, "spread": "0.11 eV (26%)"}, "vibrations": "estimated", "desorption": {"log10_prefactor_per_second_at_250_C": 15.8, "log10_rate_constant_per_second": {"r²SCAN+rVV10": [12.0, 12.8, "at once"], "rev-vdW-DF2": [12.9, "at once", "at once"], "optB88-vdW": [11.5, 12.4, 12.9], "spread": [1.4, null, null]}}}, "other_reactions": [{"doubts": ["Its top is a structure with the whole precursor held where its way in between the inhibitors was hardest in the learned potential.", "Some of these results are doubtful; see the notes after them."], "notes_on_the_results": {"doubts": ["Its top is a constrained structure, and no saddle.", "At 250 °C its product mostly falls back.", "The search moved inhibitors by up to 3.3 Å across the face, and the energies include that. No barrier to those moves was calculated, so the layer may block more than this shows.", "Other bonds changed too, or an inhibitor was pushed up, and the energies include that."]}}]}, "SiO₂": "It wasn't calculated, since this layer isn't shown to stay at any of these temperatures, by any of the methods."}, "precursor_on_a_layer_with_one_molecule_missing": {"Cu(111)": {"note": "These take the layer as given, though r²SCAN+rVV10 doesn't show it to stay at 350 °C.", "cell": "1.48 nm², with 199 atoms in the slab and its layer, 2×2 k-points and a cutoff of 510 eV", "not_searched": ["No further reaction was searched, since in the learned potential the precursor reacts freely with the face itself."], "whole_molecule": {"held_by": "bonding of its Al to an inhibitor's C", "shortest_distances_Å": {"its Al to an inhibitor's C": 2.51}, "height_of_its_Al_above_the_undisturbed_layer's_highest_heavy_atom_Å": 1.7, "bader_charge_of_the_bound_molecule_e": -0.01, "binding_energy_eV": {"r²SCAN+rVV10": -0.59, "rev-vdW-DF2": -0.51, "optB88-vdW": -0.66, "spread": "0.15 eV (25%)"}, "vibrations": "estimated", "desorption": {"log10_prefactor_per_second_at_250_C": 16.3, "log10_rate_constant_per_second": {"r²SCAN+rVV10": [10.1, 11.3, 12.1], "rev-vdW-DF2": [11.0, 12.1, 12.7], "optB88-vdW": [9.2, 10.6, 11.5], "spread": [1.8, 1.2]}}}, "fastest_reaction_by_r²SCAN+rVV10_at_250_C": {"equation": "AlHMe₂ → AlMe₂* + H*", "doubts": ["Some of these results are doubtful; see the notes after them."], "sort": "scission of its Al–H bond", "reaction_energy_eV": {"r²SCAN+rVV10": -1.31, "rev-vdW-DF2": -0.91, "optB88-vdW": -0.93, "spread": "0.40 eV (31%)"}, "vibrations": "from the clean face and estimated", "notes_on_the_results": {"doubts": ["No barrier was found on the path to its product. By r²SCAN+rVV10 at 250 °C its H could return within a second, so its rate holds only if that H is carried off.", "That nothing hinders its way from the gas is the learned potential's finding alone."]}}}, "SiO₂": "It wasn't calculated, since this layer isn't shown to stay at any of these temperatures, by any of the methods."}, "comparison": {"about": "These are calculated steps on ideal slabs, and no forecast of whether or where a film grows, even where the methods agree. A rule that we built on such steps called 22 of 50 published cases of selective deposition rightly (44%), where always saying “no selectivity” gets 25. What follows comes from the same states as the rates above. The precursor's uptake is how often an empty site gains it for at least a second. Where the bound molecule stays that long, every collision is assumed to count, less any that a calculated saddle before that state turns back. Otherwise it's the collisions times the chance of its likeliest reaction that leaves its central atom there. It has a range where a product can fall back or carry that atom off, or where the whole molecule, if it ignored its neighbours, would fill most sites but leaves within a second, as the further step that uses that state up takes a second or no time. Where r²SCAN+rVV10 has a by-product leave within that second, its calculated exit is the further step, and gives no range. By our own criterion the inhibitor stays where a lone molecule takes the layer's form within 100 s at 100 Pa, and then can't return to the gas within a second. A form that loses an H to a metal, or an acidic one to a bare metallic nitride's N or a metal's adsorbed O (whose hop to the metal is assumed), stays instead unless it's over 0.2 eV uphill in free energy, with that H adsorbed or gone as H₂ at 0.1 Pa, and always where we lack the H's energy. The layer is then taken to be complete, unless heat removes one of its molecules, or takes one over the top of a scission on a metal (other than a β hydrogen's), within a second, which may only thin it, and the precursor then has no rate. Nor has it where a form that wouldn't last crosses such a top, or loses one of two fragments other than H, sooner than it returns to the gas. Otherwise, where no form stays the surface is taken to be clean, though a few molecules may still break there, and where only another form does, whose layer wasn't calculated, the precursor has no rate. A layer is full by our own cut-off on what a further molecule gains, and a missing molecule's site is as it was before the inhibitor came. Further bonds, cross-links and reactions of a molecule's leftover ligands are left out, and only a few sorts of loss were searched. A form that has given off a by-product is assumed not to return, though on a hydroxylated oxide it might, by taking a neighbouring OH's proton.", "the_inhibitor's_fate": {"Cu(111)": {"note": "These leave out its decomposition, which has no calculated rate.", "r²SCAN+rVV10": ["stays but may not fill its layer", "stays only if its by-product can't return", "doesn't stay"], "rev-vdW-DF2": ["doesn't stay", "doesn't stay", "doesn't stay"], "optB88-vdW": ["doesn't stay", "doesn't stay", "doesn't stay"]}, "SiO₂": {"r²SCAN+rVV10": ["reacts too slowly to stay", "reacts too slowly to stay", "reacts too slowly to stay"], "rev-vdW-DF2": ["reacts too slowly to stay", "reacts too slowly to stay", "reacts too slowly to stay"], "optB88-vdW": ["reacts too slowly to stay", "reacts too slowly to stay", "reacts too slowly to stay"], "HSE06-D3(BJ)": ["reacts too slowly to stay", "reacts too slowly to stay", "reacts too slowly to stay"], "ωB97M-V": ["reacts too slowly to stay", "reacts too slowly to stay", "reacts too slowly to stay"]}}, "log10_of_the_precursor's_uptake_on_Cu(111)_over_that_on_SiO₂": {"without the inhibitor": {"r²SCAN+rVV10": [0.0, 0.0, 0.0], "rev-vdW-DF2": [0.0, 0.0, 0.0], "optB88-vdW": [0.0, 0.0, 0.0], "spread": [0.0, 0.0, 0.0]}}, "at_250_C": {"the inhibitor": "By r²SCAN+rVV10, on Cu(111) the inhibitor stays only if its by-product can't return, and on SiO₂ it reacts too slowly to stay. On Cu(111) the layer's form lasts only if the H that it loses is carried off. On Cu(111) the full layer's free energy is about 1.7 eV a cell above that of the clean face, with its by-product at 0.1 Pa, so it may not fill. On Cu(111) no rate is given for the layer's loss by heat or H₂. On SiO₂ the inhibitor would react in about 10^4.9 s, so a longer dose or a slightly lower barrier would leave some of it. On SiO₂ the inhibitor's own barrier is rough, as its top is no saddle. By rev-vdW-DF2 and optB88-vdW, on Cu(111) it doesn't stay.", "without the inhibitor": "By r²SCAN+rVV10, on Cu(111) the precursor is taken up by reacting (AlHMe₂ → AlMe₂* + H*), at about 10^4 s⁻¹. On Cu(111) DFT didn't search for a barrier on the way to that path's start, so the rate may be too high. On SiO₂ the precursor is taken up by reacting (O–H* + AlHMe₂ → O–AlHMe* + CH₄), at about 10^4 s⁻¹. Its calculated uptake is within tenfold on the two by all 3 methods. It's over 1 s⁻¹ on both by all 3 methods."}}, "run_times": {"about": "Measured hours of all the calculations that this pair draws on, most of which other records share. A card is a GPU.", "programs": ["dft", "dft", "PET-MAD-S 1.6.0", "simple-dftd3 1.7"], "r²SCAN+rVV10": {"core_hours": 988.04}, "rev-vdW-DF2": {"core_hours": 187.68}, "optB88-vdW": {"core_hours": 214.09}, "HSE06-D3(BJ)": {"core_hours": 23.14, "card_hours": 0.09}, "ωB97M-V": {"core_hours": 48.45, "card_hours": 0.16}, "searches, and other runs": {"core_hours": 559.52, "card_hours": 0.23}}}